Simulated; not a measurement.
{"formula": "TaFeSb", "space_group": "F-43m", "property": "effective masses", "method": {"name": "r²SCAN without spin–orbit coupling or phonons, as the bare bands' conductivity masses, averaged over each edge's carriers at 300 K", "program": "The DFT code and BoltzTraP2 26.3.1", "known_error": "We have no test on the edges of a gap that may lie between d levels, whose masses depend strongly on the functional."}, "notes": ["The distance to the next band is the least at one k-point, among the states within 0.1 eV of the edge.", "Spin–orbit coupling on its heavy atoms can change the masses markedly.", "Spin–orbit coupling splits a degenerate valence top, and in our tests on nine cubic crystals made the holes' density-of-states mass 1.8 times lighter."], "caution": "The crystal's structure or ground state is in some doubt; see the notes after the results.", "structure": {"cell": {"a": 5.914}, "sites": [["Ta", "4a", 0, 0, 0], ["Fe", "4c", 0.25, 0.25, 0.25], ["Sb", "4b", 0.5, 0.5, 0.5]], "relaxed_in": "r²SCAN", "starting_structure": "a calculated one from the Alexandria database"}, "values": {"electron_mass_mₑ": 0.38, "electron_density_of_states_mass_mₑ": 0.8, "effective_density_of_conduction_states_at_300_K_per_cm3": 1.8e+19, "conduction_bottom_at": "X", "distance_to_the_next_conduction_band_eV": 0.27, "hole_mass_mₑ": 0.99, "hole_density_of_states_mass_mₑ": 4.0, "effective_density_of_valence_states_at_300_K_per_cm3": 2e+20, "valence_top_at": "L", "distance_to_the_next_valence_band_eV": 0.0}, "ground_state": {"method": "r²SCAN", "program": "dft", "energy_above_hull_meV_per_atom": 0, "magnetic_order": "none"}, "notes_on_the_results": {"notes": ["Two bands meet at the valence top.", "The remaining notes are on the crystal's structure and ground state.", "Without spin–orbit coupling, a narrow gap in r²SCAN of a compound of Sb, Te, Hg or Tl can be too wide as well as too narrow."]}, "run_times": {"this_property": ["r²SCAN single point with band energies, 6 runs (3 atoms, 6×6×6 k-mesh): from 7 s (bands at 45 k-points) to 12 s (bands at 320 k-points) on 4 vCPUs, summing to 55 s.", "BoltzTraP2, band interpolation and Boltzmann transport (3 atoms, 4 bands, 397 irreducible k-points): 51 s on 4 vCPUs (AMD EPYC).", "Together these used 7.1 vCPU-minutes."]}}